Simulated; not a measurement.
{"formula": "SrMn7O12", "space_group": "Im-3", "property": "surface energy and work function", "of": {"face": "(1 0 0)", "terminations": ["3 O (out of 4 O), with 4 Mn at 0.48 Å beneath it as cut", "O (out of 4 O), with SrMn3O4 at 1.33 Å, 4 O at 2.69 Å and 4 Mn at 3.18 Å beneath it as cut"]}, "method": {"name": "r²SCAN on a slab", "program": "dft", "known_error": "In our r²SCAN tests on four faces of Fe and Ni, work functions were 0.25 to 1.0 eV too low, and Fe's mean surface energy matched measurement; other magnets' are untested."}, "notes": ["The slab was started in the crystal's magnetic order, and no other was tried at the face.", "The surface stress is rough: in our test on one face of a metal, it went from 0.8 to 1.9 N/m with the mesh and the thickness.", "The moments are sizes, for each element's outermost atoms, however deep those lie. Each is within a sphere whose radius is about 0.4 of its atom's shortest bond, so a change in that bond at the face changes the value by that alone.", "The cut shares one plane's atoms unevenly between the two sides, and a face that ends in a whole plane can have very different values.", "The cut breaks 16.5 Mn–O (1.93 to 1.97 Å) and 5.5 Sr–O (2.66 Å) bonds per nm², besides 9.1 Mn–O (2.75 Å) contacts, for the two new faces together.", "The slab's two sides differ, so its energy and stress are their means, and any pair of numbers is in the order of the terminations.", "The slab's atoms weren't shaken in DFT, so any distortion that orders the orbitals at the face may have been missed. In our tests with a U on six faces whose ions have a choice of orbitals, shaking lowered two surface energies, by 12 and 23%.", "The slab is bare and stoichiometric. A learned potential (PET-OMat) chose its cut and starting positions, from which r²SCAN relaxed it, with its middle held. A reconstruction may have been missed, and no other thickness was tried.", "The remaining notes are on the crystal's structure and ground state.", "Without a U, r²SCAN can turn an insulating oxide or halide with moments into a metal.", "r²SCAN can give a metal moments that are too large, or that the real one lacks, and can choose the wrong order.", "r²SCAN's large moments on Mn made several metals' volumes over 5% too large in our tests."], "caution": "Some of these results are doubtful; see the notes after them.", "values": {"mean_surface_energy_J_per_m2": 1.53, "work_function_eV": [5.07, 4.47], "mean_tensile_surface_stress_averaged_over_directions_N_per_m": 1.7, "outer_atoms_move_out_from_slab_middle_A": [{"O": {"least": -0.11, "greatest": 0.08}}, {"O": -0.04}], "moment_within_spheres_of_topmost_atoms_μB": [{"Mn": 3.17}, {"Mn": {"least": 2.89, "greatest": 3.29}}], "their_moment_within_spheres_in_the_crystal_μB": [{"Mn": 3.23}, {"Mn": 3.37}]}, "structure": {"cell": {"a": 7.395}, "sites": [["Sr", "2a", 0, 0, 0], ["Mn", "6b", 0, 0.5, 0.5], ["Mn", "8c", 0.25, 0.25, 0.25], ["O", "24g", 0, 0.1799, 0.3116]], "relaxed_in": "r²SCAN", "starting_structure": "a calculated one from the Materials Project", "slab": {"atoms": 60, "thickness_A": 11.1, "surface_cell": {"a": 7.39, "b": 7.39, "gamma": 90.0}}}, "ground_state": {"method": "r²SCAN", "program": "dft", "energy_above_hull_meV_per_atom": 0, "magnetic_order": "ferromagnetic"}, "notes_on_the_results": {"notes": ["Relaxing forms new Mn–O bonds of 1.93 Å in place of severed ones.", "In r²SCAN+U (U = 1.7 eV on Mn) the crystal is a metal. Here it's relaxed and cut without the U, which our slabs keep only for closed shells, or for magnets with a clear gap. The slab's d or f electrons may still have settled in other orbitals than the crystal's, which isn't checked directly.", "Another cut of this face gives 1.53 J/m², as the mean of its two sides.", "The remaining notes are on the crystal's structure and ground state.", "The Mn ions lie on a symmetry axis and, by a rough count from the net moment, may have their d level partly filled, and no run started from a Jahn–Teller distortion that alternates from ion to ion. So r²SCAN could have missed a gap that needs such a distortion, or an order of the orbitals or charges.", "The ground state's Fermi level lies about 0.9 eV above a gap of about 0.3 eV, with 3 electrons between them for every 20 atoms."]}, "run_times": {"this_property": ["The learned potential PET-OMat, first guess at the structure, which DFT may not use (20 atoms): 8 s on 4 vCPUs (AMD EPYC).", "The learned potential PET-OMat, screening and relaxations of candidate slabs, 4 runs: from 81 s (at most 96 atoms, 1 face) to 3.1 min (at most 149 atoms, 5 faces) on 16 vCPUs (AMD EPYC), summing to 8.6 min.", "r²SCAN relaxation in a fixed cell, 4 runs (spin-polarised, cell with vacuum): from 99 s (40 atoms, 36 k-points, 5 steps) to 11 min (80 atoms, 24 k-points, 6 steps) on 16 vCPUs (AMD EPYC), summing to 20 min.", "r²SCAN single point, 7 runs (spin-polarised): from 2.2 min (20 atoms, 1,152 k-points) to 9.2 min (80 atoms, 54 k-points, cell with vacuum) on 16 vCPUs (AMD EPYC), summing to 30 min.", "Together these used 16 vCPU-hours.", "These runs were for 4 cuts of its faces together."]}}